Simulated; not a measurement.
{"formula": "CsBaSiO3(OH)", "space_group": "P2_1", "property": "Bader charges", "method": {"name": "r²SCAN, with Bader's analysis of the density", "program": "our DFT code", "known_error": "In our tests on over 100 crystals, our DFT code's and VASP's mean charges of an element differed by 0.01 e in the median, and by about 0.3 e at most, in perchlorates, where our DFT code's match a calculation with all the electrons."}, "notes": ["Sites are numbered by element in the order of the structure's list, and are given only where an element's atoms differ by 0.05 e or more.", "A Bader charge is not an oxidation state: in a salt it's usually smaller, and in an alloy it also counts how the atoms share the space.", "Our own script averages the atoms' charges, and gives any maximum of the density on a bond between two like atoms of a non-metal or metalloid to those atoms.", "The remaining notes are on the crystal's structure and ground state.", "The gap in r²SCAN is typically 20 to 30% too narrow, by our tests."], "structure": {"cell": {"a": 5.817, "b": 8.637, "c": 6.394, "beta": 116.59}, "sites": [["Cs", "2a", 0.1465, 0, 0.3804], ["Ba", "2a", 0.4846, 0.2539, 0.915], ["H", "2a", 0.0011, 0.6608, 0.0955], ["Si", "2a", 0.1695, 0.4238, 0.2413], ["O", "2a", 0.0204, 0.0823, 0.7979], ["O", "2a", 0.0212, 0.7891, 0.9248], ["O", "2a", 0.2966, 0.3778, 0.5155], ["O", "2a", 0.3788, 0.4717, 0.1488]], "relaxed_in": "r²SCAN", "starting_structure": "a calculated one from the Alexandria database"}, "values": {"mean_charges_e": {"Cs": 0.85, "Ba": 1.63, "H": 0.63, "Si": 3.29, "O": -1.6}, "charges_of_unlike_sites_e": {"O1": -1.53, "O2": -1.61, "O3": -1.63, "O4": -1.63}, "mean_basin_volumes_Å3": {"Cs": 34.8, "Ba": 27.2, "H": 1.3, "Si": 2.9, "O": 18.3}}, "ground_state": {"method": "r²SCAN", "program": "our DFT code", "energy_above_hull_meV_per_atom": 50, "magnetic_order": "none"}, "notes_on_the_results": {"notes": ["The basins leave out 3% of the cell, where the density is under 0.001 electrons per bohr³."]}, "run_times": {"this_property": ["Our DFT code, r²SCAN single point with Bader charges (16 atoms, 144 k-points): 22 s on 16 vCPUs (Intel Xeon)."]}}